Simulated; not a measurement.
{"formula": "Ni2ZrSn", "space_group": "Fm-3m", "property": "sound speeds, the Debye temperature, and rough estimates of the thermal conductivity", "method": {"name": "Christoffel's equation for sound, starting from the crystal as relaxed in revPBE+D3", "program": "dft", "run_in": "revPBE+D3", "by_quantity": ["Debye temperature, longitudinal speed of sound, transverse speed of sound: revPBE+D3, from the elastic constants"], "in_general": "The elastic constants, from strained cells in the ground state's own method, give the speeds and the Debye temperature. Cahill's model gives the conductivity of a glass, and Slack's formula a rough one for the crystal, with no scattering calculated and the anharmonicity guessed from Poisson's ratio. In our test on 51 measured crystals, with r²SCAN's elastic constants, Slack's was typically off by a factor of 2.6, either way. The ground state's own program gives the stresses. Our own scripts fit the elastic constants to them, and apply the published formulas."}, "structure": {"cell": {"a": 6.211}, "sites": [["Ni", "8c", 0.25, 0.25, 0.25], ["Zr", "4a", 0, 0, 0], ["Sn", "4b", 0.5, 0.5, 0.5]], "relaxed_in": "revPBE+D3", "starting_structure": "a measured one from the Crystallography Open Database"}, "values": {"longitudinal_sound_speed_of_a_polycrystal_in_km/s": 5.13, "shear_sound_speed_of_a_polycrystal_in_km/s": 2.51, "Debye_mean_of_the_sound_speeds_in_km/s": 2.78, "highest_sound_speed_in_any_direction_in_km/s": 5.53, "lowest_sound_speed_in_any_direction_in_km/s": 1.85, "acoustic_impedance_of_a_polycrystal_in_MRayl": 46.6, "Debye_temperature_from_the_elastic_constants_in_K": 335, "least_lattice_thermal_conductivity_at_300_K_by_Cahill's_model_in_W/(m_K)": 0.84, "lattice_thermal_conductivity_at_300_K_by_Slack's_formula_in_W/(m_K)": null}, "notes_on_the_results": {"notes": ["Sound, from the elastic constants by the DFT code's revPBE+D3: in a polycrystal 5.13 km/s lengthwise and 2.51 in shear, from a bulk modulus of 163 GPa, a shear modulus of 57.2 GPa and a density of 9.07 g/cm³. Its acoustic impedance is 46.6 MRayl.", "The three waves' speeds in km/s are 4.74, 3.08 and 3.08 along a. Over all directions they range from 1.85 to 5.53.", "Debye temperature: 335 K, from a mean speed of 2.78 km/s, which is over the single crystal's directions and weights the slowest waves most.", "Cahill's model gives 0.84 W/(m K) at 300 K for the conductivity that its lattice would have as a glass, which is roughly the least that it could have.", "In revPBE+D3 it is a metal, whose electrons carry and scatter heat, so Slack's estimate is left out."]}, "run_times": {"this_calculation": ["revPBE+D3 relaxation in a fixed cell for the elastic constants, 2 runs (4 atoms, 17×17×17 k-mesh, 3 steps): 13 to 16 s each on 16 vCPUs (AMD EPYC)."]}}